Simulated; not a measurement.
{"formula": "TaOI2", "space_group": "C2/m", "property": "spin–orbit splittings at the band edges", "method": {"name": "r²SCAN with spin–orbit coupling", "program": "dft", "known_error": "In our tests on 11 semiconductors with no atom heavier than tellurium, r²SCAN's split-off energies were typically 5% under the measured ones (in Carrier and Wei, arXiv:cond-mat/0403409), while its gaps are usually too narrow, and its spin splittings have had only one test against measurement (Sakano et al., arXiv:1205.3005)."}, "notes": ["The bands, and so the gap, were made self-consistent with spin–orbit coupling, with no atom moved.", "The crystal has an inversion, which with time reversal keeps every level twofold, so no band's spins are split.", "Coordinates of k are in the reciprocal axes of the conventional cell.", "The remaining notes are on the crystal's structure and ground state.", "The gap of a halide in r²SCAN+rVV10 is typically 25 to 35% too narrow, by our tests."], "structure": {"cell": {"a": 15.443, "b": 3.864, "c": 7.461, "beta": 105.29}, "sites": [["Ta", "4i", 0.0004, 0, 0.2945], ["O", "4i", 0.5007, 0, 0.2874], ["I", "4i", 0.1263, 0, 0.0679], ["I", "4i", 0.1547, 0, 0.5863]], "relaxed_in": "r²SCAN+rVV10", "starting_structure": "a measured one from the Crystallography Open Database"}, "values": {"r²SCAN_gap_without_the_coupling_eV": 1.11, "r²SCAN_gap_with_the_coupling_eV": 1.07, "valence_top_at": "near k = (1, 0.08, 0)", "conduction_bottom_at": "zone-boundary point k = (1, 0, −0.5)", "valence_spin_splitting_meV": 0, "valence_spin_splitting_coefficient_α_eV_Å": 0, "conduction_spin_splitting_meV": 0, "conduction_spin_splitting_coefficient_α_eV_Å": 0}, "ground_state": {"method": "r²SCAN+rVV10", "program": "dft", "energy_above_hull_meV_per_atom": 0, "magnetic_order": "none"}, "notes_on_the_results": {"notes": ["Without the coupling, neither edge is a threefold level that lies clear of the other bands, so no split-off energy is given."]}, "run_times": {"this_property": ["r²SCAN single point (8 atoms, 48 k-points): 9 s on 4 vCPUs (Intel Xeon Platinum 8375C).", "r²SCAN single point (8 atoms, 200 k-points): 3 s on one H100 GPU.", "r²SCAN single point with band energies, 3 runs (8 atoms, 48 k-points): from 5 s (bands at 10 k-points) to 16 s (bands at 109 k-points) on 4 vCPUs, summing to 31 s.", "r²SCAN+SOC single point with band energies (8 atoms, 48 k-points, with a search for the band edges over many further k-points): 14 s on 16 vCPUs (AMD EPYC).", "Together these used 6.4 vCPU-minutes and 3 s of an H100."]}}